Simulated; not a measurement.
{"material": "amorphous Al₇₀Mg₂₄La₆ oxide", "nominal_atomic_percent": {"Al": 29.41, "La": 2.52, "Mg": 10.08, "O": 57.98}, "how_its_cells_were_made": "The learned potential PET-MAD-S 1.6 cooled 6 melts of about 100 atoms (starting temperature 3100 to 3700 K) at 67 to 82 K/ps, with its pressure corrected to DFT's, to 45% of their starting temperature, and then to 300 K in a few ps. VASP, in r²SCAN+rVV10 without spin, then relaxed each glass's atoms and volume at 0 K. Springs kept the hot anions from pairing. So fast a quench leaves more disorder than a real glass has, and the composition may really crystallise or unmix.", "cell": "Number 1 of 6. One cell's values scatter about the glass's.", "atoms_in_the_cell": {"Al": 29, "La": 3, "Mg": 10, "O": 58}, "structure": {"method": "A learned potential's quench, last relaxed in r²SCAN+rVV10 by our DFT code.", "cubic_cell_side_angstrom": 10.586, "positions_angstrom": {"Al": [[2.16, 7.0, 2.06], [4.96, 3.41, 4.75], [4.67, 3.16, 1.81], [7.29, 4.55, 2.52], [7.57, 7.43, 4.49], [8.33, 3.45, 4.62], [10.31, 0.78, 10.19], [5.43, 9.76, 4.31], [1.68, 8.17, 6.76], [2.19, 1.67, 0.96], [5.13, 1.33, 9.91], [0.58, 9.67, 2.06], [4.41, 7.67, 9.39], [3.69, 9.79, 1.46], [4.23, 9.73, 7.34], [2.47, 5.52, 4.97], [6.41, 2.91, 7.47], [10.35, 5.58, 5.88], [7.8, 9.82, 2.83], [0.33, 5.83, 0.34], [7.53, 5.64, 6.85], [7.44, 1.34, 0.65], [8.85, 1.92, 8.24], [10.24, 8.98, 4.77], [9.48, 9.51, 7.71], [9.61, 7.07, 8.52], [8.1, 0.62, 5.6], [3.78, 2.24, 7.45], [9.57, 4.39, 8.52]], "La": [[2.51, 0.48, 4.45], [5.61, 7.2, 1.98], [6.35, 4.88, 9.87]], "Mg": [[4.01, 5.33, 7.2], [9.75, 1.63, 3.06], [1.3, 3.19, 6.86], [2.66, 10.34, 9.42], [2.73, 4.63, 9.79], [8.97, 8.53, 0.27], [6.66, 9.02, 9.43], [9.78, 6.67, 3.02], [9.58, 3.67, 1.06], [1.65, 4.18, 2.3]], "O": [[8.17, 0.78, 2.12], [6.62, 0.33, 10.01], [10.56, 4.39, 10.01], [9.73, 0.4, 8.56], [7.75, 6.15, 3.26], [5.24, 2.75, 8.83], [2.47, 1.71, 6.32], [5.95, 7.29, 10.27], [0.78, 2.37, 1.97], [2.06, 6.03, 0.55], [0.1, 8.25, 7.64], [7.88, 3.37, 8.56], [10.56, 5.25, 1.95], [2.5, 6.68, 6.3], [3.7, 8.94, 10.42], [7.42, 8.81, 1.43], [6.63, 3.74, 4.21], [1.39, 1.17, 10.03], [4.36, 10.03, 5.64], [2.87, 3.71, 8.0], [6.03, 8.14, 4.06], [0.65, 7.93, 2.25], [1.04, 4.49, 5.34], [5.14, 2.44, 6.25], [5.27, 8.61, 8.12], [10.3, 7.04, 4.92], [2.66, 9.11, 7.85], [8.48, 8.6, 8.84], [4.66, 10.29, 2.86], [5.95, 2.36, 0.8], [10.19, 2.92, 7.72], [3.98, 4.73, 5.32], [7.62, 7.19, 6.17], [6.1, 4.73, 7.21], [4.14, 0.65, 8.34], [8.77, 3.49, 2.92], [8.76, 8.57, 3.72], [5.52, 4.74, 1.92], [2.41, 5.74, 3.25], [2.1, 10.55, 1.89], [1.32, 9.19, 5.37], [7.91, 4.73, 0.84], [3.8, 0.84, 0.42], [8.28, 5.82, 8.48], [7.02, 10.54, 4.38], [3.08, 3.34, 0.91], [10.2, 9.98, 0.64], [4.11, 2.63, 3.4], [10.06, 7.12, 10.22], [8.98, 1.94, 10.47], [8.74, 4.7, 5.82], [10.56, 10.4, 3.54], [9.18, 9.88, 6.04], [10.51, 5.69, 7.63], [3.98, 6.0, 9.04], [3.47, 8.1, 2.21], [7.52, 1.41, 7.09], [9.05, 1.9, 4.92]]}}, "density": {"method": "The volume that VASP's r²SCAN+rVV10 gave after the learned potential's quench.", "known_error": "It was 4% from the measured density (root mean square) in 45 oxide glasses and dense films.", "g_per_cm3": 3.32}, "thermal_conductivity": {"method": "Calculated by the harmonic theory of Allen and Feldman, in r²SCAN+rVV10 without spin, by our plane-wave PAW DFT code. That relaxed the cell's atoms again at its volume, to 0.003 eV/Å, and found its force constants by perturbation theory, at 500 eV and Γ. They were interpolated to 4×4×4 wavevectors, with the long-ranged forces of the Born charges. A mode's diffusivity sums its couplings to the others by the heat flux, and we gave that sum's delta function a Gaussian's standard deviation of 1.4 meV, which is four spacings of the lower half of the modes. The modes have Bose–Einstein statistics, and the structure is frozen at every temperature. Anharmonicity, the long free paths of sound waves, any electrons' heat and a film's interfaces are left out.", "known_error": "It usually reads low, and it failed its check on films. For about 55 bulk oxide glasses at room temperature, it gave a median 0.8 of the measured value, and 0.65 to 1.1 for eight in ten. About a quarter of those were measured as diffusivities, which we multiplied by our own heat capacities. For 19 oxide and nitride films the median was 0.8 too, but that range was 0.5 to 1.6, and it predicted the changes between one laboratory's films no better than assuming none. In–Zn and In–Ga–Zn oxides read 0.45 to 0.75, and no oxide of Hf or Zr could be checked. Other temperatures are nearly unchecked, and the cold values can be much lower still, as Si₃N₄'s was at 100 K.", "at_300_k_w_per_m_k": 1.25, "along_x_y_and_z_at_300_k_w_per_m_k": [1.2, 1.26, 1.28], "by_temperature_w_per_m_k": {"100 K": 0.499, "150 K": 0.777, "200 K": 0.985, "250 K": 1.14, "300 K": 1.25, "400 K": 1.39, "500 K": 1.47, "600 K": 1.52}}, "dielectric_response": {"method": "Perturbation theory in r²SCAN+rVV10 by our DFT code, on a shifted 2×2×2 mesh, with the ions' part from the harmonic modes at Γ. One soft mode can dominate that part in a cell.", "known_error": "These weren't themselves checked against measurements. In 356 oxide cells both constants were a median 2% above those of a method in VASP, whose static constant erred by about 25% against measured oxides. That one was 1.6 to 1.8 times too high for five of nine films with much La or Zr, and only 0.4 to 0.6 of the four highest measured constants, those of Nb₂O₅, SrTa₂O₆, LaLuO₃ and a bismuth borate.", "electronic_dielectric_constant": 2.86, "static_dielectric_constant": 9.48, "mean_born_charges_e": {"Al": 2.65, "La": 3.78, "Mg": 2.02, "O": -1.87}}, "run_times": ["r²SCAN+rVV10 relaxation, perturbation theory with a field and Allen–Feldman sums in our DFT code (100 atoms): 334 s on 16 vCPUs (AMD EPYC)."]}